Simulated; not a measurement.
{"formula": "Li4FeGeO6", "space_group": "C2", "property": "magnetocrystalline anisotropy and orbital moments", "method": {"name": "r²SCAN with spin–orbit coupling, in the projected form, by second variation", "program": "dft", "known_error": "Our tests hardly cover such a crystal, and so don't give its error. r²SCAN has no unique form for spins that can tilt. On 60 random magnets with small cells, in the DFT code but with older PAW data and coarser k-meshes, the spin–orbit part in its multicollinear form, which we trust less, differed from the projected form's by a median of 21%, and had the other sign for 6. In the projected form, second variation came within 10% of self-consistent runs for 56 of the 58 of those that had both."}, "notes": ["These values belong to the calculated collinear order, which may well not be the real one, and another order would have others.", "The anisotropy is for 0 K, and includes the dipolar energy. We haven't tested the orbital moments against measurements.", "An element's sites are numbered as they come in the structure.", "The remaining notes are on the crystal's structure and ground state.", "In our tests on oxides, the gap in r²SCAN with a U missed measured ones by 0.5 eV on average, and was about as often too wide as too narrow.", "r²SCAN+U can choose the wrong magnetic order, or give one to a crystal that really has none."], "caution": "Some of these results are doubtful; see the notes after them.", "structure": {"cell": {"a": 4.916, "b": 8.719, "c": 5.003, "beta": 108.19}, "sites": [["Li", "2a", 0, 0, 0], ["Li", "2a", 0, 0.3161, 0], ["Li", "2a", 0, 0.6528, 0], ["Li", "2b", 0, 0.1578, 0.5], ["Fe", "2b", 0, 0.8272, 0.5], ["Ge", "2b", 0, 0.4972, 0.5], ["O", "4c", 0.2221, 0.6523, 0.7295], ["O", "4c", 0.2341, 0.4804, 0.2698], ["O", "4c", 0.2435, 0.8391, 0.2824]], "relaxed_in": "r²SCAN+U (U = 2.5 eV on Fe)", "starting_structure": "a calculated one from the Open Quantum Materials Database"}, "values": {"anisotropy_constant_MJ_per_m3": 0.048, "anisotropy_energy_meV_per_magnetic_atom": 0.03, "hard_axis": "[1 0 −0.93]", "direction_is_clear_of_the_known_error": false, "orbital_moments_μB": {"spins along [101]": {"Fe": 0.007, "O3": 0.003}, "spins along b": {"Fe": 0.006, "O3": 0.003}}}, "ground_state": {"method": "r²SCAN+U", "program": "dft", "energy_above_hull_meV_per_atom": 12, "magnetic_order": "antiferromagnetic", "kind_of_order_is_decided_in_this_method": false}, "notes_on_the_results": {"notes": ["In the calculated order, spins are parallel out to 4.92 Å, and opposed in all of the Fe–Fe pairs at 5.00 Å and in all at 5.82 Å. The real crystal's pattern can be another.", "These values may be far off, even in sign, since it is an insulator whose Fe has 4 of one spin's d orbitals, and none of the other's, over 80% full.", "Spin–orbit coupling is added to the collinear state by second variation. In r²SCAN the spin moments within atomic spheres are Fe ±3.14, O1 ±0.09, O2 ±0.09 μB. This calculation leaves out the U, so its moments and gap differ from the ground state's. Without spin–orbit coupling, and on a rough k-mesh, the gap is about 0.6 eV.", "The easiest direction comes out as [101]. Spins along b cost 0.030 meV per magnetic atom more, and along [1 0 −0.93], the hardest, 1.122. The barrier between the first two is K = 0.048 MJ/m³. K is less than semilocal functionals usually miss by in an insulator, so which direction is easier isn't settled.", "In meV per magnetic atom, the energy along b less that along [101] is made of +0.0190 from spin–orbit coupling in second variation and +0.0113 from the dipolar fields between the atoms (without a sample's shape). Half the change in each element's spin–orbit energy is Li +0.0000, Fe +0.0154, Ge −0.0012, O +0.0045. That splits what two elements cause together equally between them, and would add up to the first part if second order were exact.", "Orbital moments are means over a site's atoms, projected on orthogonalised (Löwdin) atomic orbitals, in second variation, and positive where parallel to the atom's spin.", "The dipolar part is summed over the spin density of the run without spin–orbit coupling. It leaves out each atom's field on itself, taking an atom to be all the points that lie nearest to it. With touching spheres as the atoms, it would be +0.0129 meV per magnetic atom, in place of +0.0113.", "In its projected form, r²SCAN sees the spin density only along the direction that is being tested, so a tilt of the spins away from that direction has no exchange field.", "The finest k-mesh has 600 points, with a smearing of 0.05 eV. The directions are compared by their free energies at that smearing. The PAW data and the cutoff, of 594 eV, are the defaults of the DFT code.", "The remaining notes are on the crystal's structure and ground state.", "The magnetic order is undecided, since the lowest states are too close to rank with confidence.", "The gap depends on the order: in r²SCAN+U and on the same k-points, another state, with a net moment of 4.0 μB per formula unit, has a gap that is 0.17 eV narrower."]}, "run_times": {"this_property": ["r²SCAN single point (24 atoms, 75 k-points, spin-polarised): 27 s on 4 vCPUs (Intel Xeon).", "NumPy and SciPy, dipolar sum over the spin density: 13 s on 4 vCPUs (Intel Xeon).", "r²SCAN single point with force-theorem magnetic anisotropy, continued from the converged state (24 atoms, 75 k-points, 600-point k-mesh for the non-self-consistent bands, spin-polarised): 6.4 min on 4 vCPUs (Intel Xeon).", "Together these used 28 vCPU-minutes."]}}